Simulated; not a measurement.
{"formula": "La8IrGa2", "space_group": "C2/m", "property": "Bader charges", "method": {"name": "r²SCAN, with Bader's analysis of the density", "program": "our DFT code", "known_error": "In our tests on over 100 crystals, our DFT code's and VASP's mean charges of an element differed by 0.01 e in the median, and by about 0.3 e at most, in perchlorates, where our DFT code's match a calculation with all the electrons."}, "notes": ["Sites are numbered by element in the order of the structure's list, and are given only where an element's atoms differ by 0.05 e or more.", "A Bader charge is not an oxidation state: in a salt it's usually smaller, and in an alloy it also counts how the atoms share the space.", "Our own script averages the atoms' charges, and gives any maximum of the density on a bond between two like atoms of a non-metal or metalloid to those atoms.", "Electrons between the atoms, as in an electride, count as an atom's unless the density has a maximum there.", "The values leave out spin–orbit coupling."], "structure": {"cell": {"a": 19.383, "b": 5.178, "c": 6.898, "beta": 105.43}, "sites": [["La", "4i", 0.0899, 0, 0.4325], ["La", "4i", 0.1557, 0, 0.9597], ["La", "4i", 0.2854, 0, 0.7126], ["La", "4i", 0.4804, 0, 0.2042], ["Ir", "2a", 0, 0, 0], ["Ga", "4i", 0.3193, 0, 0.2828]], "relaxed_in": "r²SCAN", "starting_structure": "a calculated one from the Alexandria database"}, "values": {"mean_charges_e": {"La": 0.74, "Ir": -2.41, "Ga": -1.77}, "charges_of_unlike_sites_e": {"La1": 0.66, "La2": 0.79, "La3": 0.76, "La4": 0.76}, "mean_basin_volumes_Å3": {"La": 29.0, "Ir": 34.9, "Ga": 33.5}}, "ground_state": {"method": "r²SCAN", "program": "our DFT code", "energy_above_hull_meV_per_atom": 38, "magnetic_order": "none"}, "run_times": {"this_property": ["Our DFT code, r²SCAN single point with Bader charges (11 atoms, 280 k-points): 24 s on 16 vCPUs (AMD EPYC)."]}}